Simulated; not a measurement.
{"formula": "LiCeSn", "space_group": "P6_3mc", "property": "a calculation that gave no result", "of": {"calculation": "the analysis of the shells"}, "method": {"name": "the analysis of the shells, for the crystal as relaxed in r²SCAN", "program": "dft"}, "notes": ["The remaining notes are on the crystal's structure and ground state.", "r²SCAN leaves the 4f electron of trivalent Ce at the Fermi level, which can make an insulator a metal. A partly filled 4f shell has several states in r²SCAN, and a calculation can end in one that is up to 0.1 eV per atom above the lowest.", "r²SCAN can give a metal moments that are too large, or that the real one lacks, and can choose the wrong order."], "caution": "The crystal's structure or ground state is in some doubt; see the notes after the results.", "structure": {"cell": {"a": 9.588, "c": 7.892}, "sites": [["Li", "2b", "1/3", "2/3", 0], ["Li", "6c", 0.1669, 0.8331, 0.3728], ["Ce", "2a", 0, 0, 0.1667], ["Ce", "6c", 0.4876, 0.5124, 0.6705], ["Sn", "2b", "1/3", "2/3", 0.3991], ["Sn", "6c", 0.1667, 0.8333, 0.9404]], "relaxed_in": "r²SCAN", "starting_structure": "a calculated one from the Materials Project"}, "ground_state": {"method": "r²SCAN", "program": "dft", "energy_above_hull_meV_per_atom": 0, "magnetic_order": "ferrimagnetic", "kind_of_order_is_decided_in_this_method": false}, "notes_on_the_results": {"notes": ["The DFT code has no result, since this run didn't finish.", "The remaining notes are on the crystal's structure and ground state.", "The magnetic order is undecided, since the lowest states are too close to rank with confidence.", "A further run with spin–orbit coupling ended with markedly other moments than the ground state's, which may or may not be the coupling's doing."]}, "run_times": {"this_calculation": ["r²SCAN single point with density of states, with its SCF unconverged, 2 runs (24 atoms, 576-point k-mesh for the density of states, spin-polarised): 34 min (5×5×5 k-mesh) and 4.0 h (7×7×7 k-mesh) on 16 vCPUs (AMD EPYC).", "r²SCAN single point with density of states (24 atoms, 5×5×5 k-mesh, 576-point k-mesh for the density of states, spin-polarised): 81 min on 32 vCPUs (Intel Xeon).", "r²SCAN single point with density of states, out of memory (24 atoms, 7×7×7 k-mesh, 576-point k-mesh for the density of states, spin-polarised): 6 s on 32 vCPUs (AMD EPYC).", "r²SCAN single point with density of states, unfinished (24 atoms, 7×7×7 k-mesh, 576-point k-mesh for the density of states, spin-polarised): 5.4 h on 16 vCPUs (AMD EPYC).", "Together these used 202 vCPU-hours."]}}